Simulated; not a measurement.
{"formula": "BaPd2Zn", "space_group": "Pmmn", "property": "optical response and colour of a metal", "method": {"name": "r²SCAN", "program": "dft", "known_error": "In our tests on 21 metals, its reflectance near 633 nm missed the measured one by 4 percentage points in the median, but by 19 to 28 in copper, TiN and AuAl₂, and in an earlier test by 38 in VN."}, "notes": ["The spectrum is that of independent particles, without local fields or spin–orbit coupling. The free electrons' damping isn't calculated, but taken as 0.1 eV. The transitions between bands are smeared by 0.1 eV, and their lifetimes, which would smooth peaks and dips, are left out.", "A reflectance is a flat surface's at normal incidence, and the colour is that of its mirror reflection in daylight. They and ε are means over polarisations. The film is free-standing and has that mean ε, and the sunlight is AM1.5G. The sphere is far smaller than the wavelength, and a value for a range is a mean over photon energy. The dip is the lowest clear local minimum from 390 to 750 nm, and its place is only rough.", "The lowest plasmon is taken as the first energy at which ε₁ rises through zero with an ε₂ under 2, or under 5 if that zero is sharp. The strongest peak of energy loss can lie far higher."], "structure": {"origin_choice": 2, "cell": {"a": 4.379, "b": 7.118, "c": 6.023}, "sites": [["Ba", "2a", 0.25, 0.25, 0.136], ["Pd", "4e", 0.25, 0.0563, 0.6226], ["Zn", "2b", 0.25, 0.75, 0.3817]], "relaxed_in": "r²SCAN", "starting_structure": "a calculated one from the Alexandria database"}, "values": {"unscreened_plasma_energy_of_free_electrons_eV": 4.0, "least_unscreened_plasma_energy_over_polarisations_eV": 2.13, "polarisation_of_plasmon_and_onset": "along a", "lowest_plasmon_eV": 6.48, "interband_onset_eV": null, "reflectance_percent": {"450 nm": 41, "550 nm": 48, "633 nm": 53, "650 nm": 54}, "permittivity_at_633_nm": {"ε1": -3.8, "ε2": 11}, "dip_in_reflectance": {"wavelength_nm": 440, "reflectance_percent": 41}, "interband_ε2": {"0.5 eV": 44, "0.75 eV": 28, "1 eV": 19, "1.25 eV": 14, "1.5 eV": 19, "2 eV": 11, "3 eV": 8.8, "5 eV": 3.8}, "plasmonic_quality_−ε1/ε2_at_633_nm": 0.34, "colour_CIELAB": {"L*": 75, "a*": 3, "b*": 7, "C*": 8}, "sunlight_absorbed_by_an_opaque_piece_percent": 45, "daylight_through_a_10_nm_film_percent": 41, "width_of_hyperbolic_range_eV": 0.3, "absorption_of_a_small_sphere_in_water_um2_per_um3": {"400 to 700 nm": 24, "700 to 1350 nm": 6.3}, "mean_interband_ε2_from_800_to_2500_nm": 23}, "ground_state": {"method": "r²SCAN", "program": "dft", "energy_above_hull_meV_per_atom": 43, "magnetic_order": "none"}, "notes_on_the_results": {"notes": ["The free electrons' plasma energy is 4.00 eV (5.1 along a, 4.1 along b and 2.1 along c). The plasmon is given for light polarised along a, where the crystal conducts best. With the transitions between bands, the lowest plasmon lies at 6.48 eV, where that polarisation's ε₁ rises through zero and ε₂, with the free electrons' part, is 1.5. By axis, the lowest plasmons are: 6.48 eV along a, 6.50 eV along b and none under 8 eV (a zero at 0.46 eV is too damped) along c.", "For light polarised along a, the ε₂ of the transitions between bands is already over 1 at 0.3 eV, the lowest energy that is looked at, so no onset is given. A clear window, in which it stays under 1 just above the plasmon, is looked for only where the plasmon lies under 5 eV.", "At 633 nm, by axis, ε is −6.5 + 10i along a, −8.2 + 13i along b and 3.2 + 11i along c. Depending on the polarisation, it reflects 59% along a, 62% along b and 39% along c, a contrast of 24 points by the unrounded values.", "The absorption of a small sphere of it in water has no strong, clear peak between 0.5 and 5 eV, but rises to 123 μm² per μm³ by 5 eV. The sphere's plasmon needs ε₁ near −3.5 and a small ε₂.", "From 0.87 eV to 1.17 eV the crystal is hyperbolic: ε₁ is negative for one polarisation and positive for another, and in both larger in size than ε₂. The loss matters least at 0.96 eV, where ε is −35 + 23i along a, −19 + 29i along b and 12 + 12i along c. Its lower end is set by the positive ε₁, and just beyond it ε is 11 + 11i along c. Its upper end is set by the positive ε₁, and just beyond it ε is 13 + 13i along c."]}, "run_times": {"this_property": ["r²SCAN single point with independent-particle optics (8 atoms, 320 k-points, 160-point k-mesh for the optics, 143 bands, k·p interpolation between the k-points): 3.8 min on 4 vCPUs (Intel Xeon)."]}}